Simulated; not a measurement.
{"formula": "Rb3NaAu2As2", "space_group": "Pm", "property": "refractive index and optical absorption", "method": {"name": "r²SCAN+rVV10 by independent particles, moved to HSE06's gap, without excitons, local fields, phonons or spin–orbit coupling", "program": "dft", "known_error": "In our tests on 54 crystals with direct gaps over 1.2 eV, it missed the refractive index measured below the gap by 3% on average, while Abbe numbers were about a quarter too high, and absorption near the edge was often only half the measured."}, "notes": ["If p, d or f levels of Au form a band edge, spin–orbit coupling mixes them, which can brighten a weak or forbidden transition, though not one that parity forbids, and can shrink the spread between polarisations.", "The onsets share the error of HSE06's gap. In our tests on 150 semiconductors to which it gave 1 to 4 eV, HSE06 missed the measured gap by 0.3 eV on average, and was up to about 1 eV too narrow in ionic ones."], "caution": "Some of these results are doubtful; see the notes after them.", "structure": {"cell": {"a": 6.213, "b": 6.169, "c": 6.465, "beta": 105.22}, "sites": [["Rb", "1a", 0, 0, 0], ["Rb", "1a", 0.3586, 0, 0.6702], ["Rb", "1b", 0.0735, 0.5, 0.3434], ["Na", "1b", 0.6939, 0.5, 0.6483], ["Au", "2c", 0.5414, 0.2478, 0.1885], ["As", "1a", 0.7923, 0, 0.4506], ["As", "1b", 0.3265, 0.5, 0.9071]], "relaxed_in": "r²SCAN+rVV10", "starting_structure": "a calculated one from the Open Quantum Materials Database"}, "values": {"refractive_index_at_long_wavelengths": 2.73, "electronic_permittivity": 7.45, "refractive_index_at_589_nm": 3.63, "refractive_index_at_589_nm_by_polarisation": {"at 32° from c": 2.7, "at 47° from a": 3.79, "along b": 4.23}, "birefringence_at_long_wavelengths": 0.624, "birefringence_at_589_nm": 1.525, "abbe_number": null, "onset_of_direct_absorption_at_1_per_μm_eV": 1.7, "onset_above_band_gap_eV": 0.36, "onset_of_direct_absorption_at_10_per_μm_eV": 2.17, "direct_absorption_at_589_nm_per_μm": 7.5, "efficiency_of_an_ideal_solar_cell_0.5_μm_thick_by_direct_absorption_percent": 23.9}, "ground_state": {"method": "r²SCAN+rVV10", "program": "dft", "energy_above_hull_meV_per_atom": 33, "magnetic_order": "none"}, "notes_on_the_results": {"notes": ["Every transition is moved up by 0.30 eV, which makes the least direct gap 1.43 eV, as in HSE06. The band gap in HSE06 is 1.34 eV, and without phonons nothing is absorbed between the two.", "The transition across r²SCAN+rVV10's least direct gap, at Γ, is weak: its Kane energy 2|p|²/m is 0.20 eV, as a mean over polarisations. The first transition at that point whose mean Kane energy is 1 eV or more lies 0.53 eV higher.", "Some polarisation reaches 1 per μm at 1.50 eV, and at 1.83 eV all of them do, a spread of 0.33 eV. The first polarisation lies at 36° from c and the last at 42° from a, 80° apart.", "Up to 8 eV, the mean ε₂, smoothed by 0.1 eV, has peaks of 9.7 at 2.7 eV and 10 at 3.5 eV.", "Light of 589 nm lies above the direct gap, so the index there is the real part of a complex one, which we haven't tested and which can change fast with the wavelength. The mean index rises by 0.2212 from 656 to 486 nm, for an Abbe number of 11.9, which doesn't count, since the crystal absorbs at or near those wavelengths.", "Sunlight (AM1.5G) offers 35.1 mA/cm² above the band gap of 1.34 eV, of which a film 500 nm thick on a mirror, with no reflection at its front, absorbs 25.2 by direct transitions. With only the radiative loss of a perfect absorber with that gap, a film's efficiency would be 23.9%.", "Spin–orbit coupling, which is left out, narrows the least direct gap by 0.06 eV, and may move the onsets by as much.", "The remaining notes are on the crystal's structure and ground state.", "At its size, the gap in r²SCAN+rVV10 is typically 20 to 40% too narrow, by our tests, and can be under half the real one."]}, "run_times": {"this_property": ["HSE06 single point with band energies (8 atoms, 72 k-points, bands at 4 k-points): 35 s on 16 vCPUs (Intel Xeon).", "r²SCAN+rVV10 single point with independent-particle optics (8 atoms, 72 k-points, 36-point k-mesh for the optics, 95 bands, k·p interpolation between the k-points): 87 s on 4 vCPUs (Intel Xeon).", "r²SCAN+rVV10 single point with independent-particle optics (8 atoms, 72 k-points, 1 k-point for the optics, 14 empty bands): 59 s on 4 vCPUs (Intel Xeon).", "Together these used 19 vCPU-minutes."]}}